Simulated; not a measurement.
{"formula": "Li3HoSb2", "space_group": "P-3m1", "property": "point defect", "of": {"defect": "Te on Sb's site"}, "method": {"name": "HSE06 supercell at one k-point, with the atoms held where r²SCAN left them after a search in PBEsol, and corrected for its size", "program": "VASP 6.6.1, with our DFT code for the band gap and the permittivities, and pydefect 0.10.1 for the correction", "known_error": "Twenty donors' levels were 0.13 eV from measured ones on average, but the eight deeper than 0.1 eV were 0.3 off and the worst 1.2; those tests had no host whose gap r²SCAN closes."}, "notes": ["Charges from +1 to −1 were calculated, in a supercell of 54 atoms whose images lie 10.6 Å apart. There, at one mean-value k-point, away from Γ, VASP relaxed ten defect structures with PBEsol, and then, with r²SCAN, the best at each charge that the defect held. A relaxation stops, often at its first step in the second functional, once it is predicted to gain under 4 meV more in the first or 8 meV in the second, and that gain is counted. One that runs out of steps may have up to 50 meV left. The size correction (after Kumagai and Oba) uses a static permittivity of 24 to 27 by axis, from our DFT code's perturbation theory with r²SCAN. That functional gives this crystal next to no gap, so the permittivity is a rough one, from a coarse k-mesh that avoids the points of high symmetry.", "A shallow level's depth isn't the hybrid's own, since the model takes its mass and permittivity from the study in r²SCAN.", "The remaining notes are on the crystal's structure and ground state.", "Ho is calculated as trivalent, with its 4f electrons held in the core, so their moment and levels are left out. Its PAW file is pslibrary's, regenerated with an added f projector that was set by agreement with VASP.", "The ground state's values with spin–orbit coupling are our DFT code's without it, plus the changes that VASP finds in r²SCAN, since our DFT code can't add it with our PAW files that hold 4f electrons in the core."], "caution": "Some of these results are doubtful; see the notes after them.", "values": {"host_band_gap_eV": 0.14, "stable_charges": [1, 0], "transition_levels": [{"charges": "+1/0", "above_valence_band_eV": 0.14, "below_conduction_band_eV": 0.0, "kind": "shallow donor"}]}, "structure": {"cell": {"a": 4.519, "c": 7.15}, "sites": [["Li", "1a", 0, 0, 0], ["Li", "2d", "1/3", "2/3", 0.1478], ["Ho", "1b", 0, 0, 0.5], ["Sb", "2d", "1/3", "2/3", 0.7469]], "relaxed_in": "r²SCAN", "starting_structure": "a calculated one from the Materials Project"}, "ground_state": {"method": "r²SCAN", "program": "our DFT code", "energy_above_hull_meV_per_atom": 0, "magnetic_order_without_4f_moments": "none"}, "notes_on_the_results": {"notes": ["VASP then ran HSE06 on two of the defect's structures and on the perfect cell, with the atoms held. Those are the states that were stable in r²SCAN or might become so, and the hybrid hasn't tested any other charge. The valence-band top is the perfect cell's highest level, moved by r²SCAN's step from its k-point to the true top, and the gap of 0.1 eV is HSE06's by our DFT code. Spin–orbit coupling is left out, and may narrow that gap by up to a few tenths of an eV. The 4f electrons of Ho are held in the core, so any band edge, level or trapping that they would bring is left out.", "As the Fermi level rises through the gap, the defect's charge goes from +1 to 0. (+1/0) is shallow: no deeper state of its electron was found, and a hydrogen-like model with a calculated band mass of 0.32 free-electron masses binds it by under 0.01 eV. No negative state was found to be stable in the gap.", "Counting from the valence-band top, the study from r²SCAN's energies, in the same gap, has (+1/0) shallow, under 0.01 eV from the conduction-band bottom by a hydrogen-like model.", "At a charge of +1, it has 7 Li at 2.73 to 3.27 Å and 3 Ho at 3.23 Å, where Sb had 7 Li at 2.72 to 3.18 Å and 3 Ho at 3.15 Å.", "In HSE06 some of the charge is in a band at a charge of 0, so that state is left out.", "At a charge of −1 the extra electrons spread widely from each of the search's usual starting structures that settled in PBEsol, whose conduction band lies too low. So four distorted starting structures were relaxed again at a k-point where that band lies 0.09 eV higher. None gave a settled structure with those electrons localised in the gap. A DX centre isn't ruled out.", "These further numbers aren't settled. A state at a charge of 0 isn't counted, since some of the charge is in a band. If it is counted, then by HSE06's own states, at +1 and 0, (+1/0) lies 0.14 eV inside the conduction band. The energy of so spread an electron depends on the cell. At its one k-point, the perfect crystal's lowest empty level lies 0.40 eV above the conduction-band bottom, and the electron gains up to 0.11 eV by exchange with itself.", "With so narrow a gap in r²SCAN the bands are far from parabolic, so the band mass is rough, and so is a shallow level's depth. Only the nearest neighbours are listed, so longer bonds may be left out.", "In r²SCAN the crystal's bands meet or nearly do, so its step to the valence-band top is rough.", "The remaining notes are on the crystal's structure and ground state.", "The ground state's bands, in r²SCAN, touch or overlap only slightly, and that functional can close a real gap."]}, "run_times": {"this_property": ["Our DFT code, r²SCAN single point, 2 runs (6 atoms): 8 s (100 k-points) and 14 s (384 k-points) on 4 vCPUs (Intel Xeon).", "Our DFT code, HSE06 single point with band energies (6 atoms, 144 k-points, bands at 3 k-points): 39 s on 16 vCPUs (Intel Xeon).", "Our DFT code, r²SCAN single point with band energies (6 atoms, 196 k-points, bands at 4 k-points): 10 s on 4 vCPUs (Intel Xeon).", "Our DFT code, r²SCAN DFPT permittivity and Born charges with their ground state (6 atoms, 75 k-points): 3.1 min on 4 vCPUs (Intel Xeon).", "Our DFT code, r²SCAN DFPT Γ-point phonons with their ground state (6 atoms, 75 k-points): 7.6 min on 4 vCPUs (Intel Xeon).", "pydefect, finite-size charge corrections, 10 runs: 2 s each on 4 vCPUs, summing to 20 s.", "Its runs, timed or not, include those on the perfect crystal, and the semilocal search for the defect's structures."]}}